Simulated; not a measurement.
{"formula": "LaC2", "space_group": "I4/mmm", "property": "relaxed structure and ground state", "method": {"name": "LDA", "program": "dft", "in_general": "The crystal is relaxed with density functional theory in a plane-wave PAW code, using LDA, the local density approximation, with spin. DFT starts from a learned potential's guess (PET-MAD or PET-OMat) where that lies near the starting structure, and from the starting structure too where the guess goes far. A few collinear magnetic orders are tried wherever a moment survives, and the relaxation keeps the starting symmetry unless such an order lowers it. All this is at 0 K, for perfectly ordered crystals, without zero-point energy, spin–orbit coupling, a Hubbard U or long-range dispersion forces.", "caveats": ["Its PAW files were made for PBE, and in tests two programs' LDA formation energies typically differed by 0.01 eV per atom, and by 0.02 in oxides."]}, "values": {"volume_Å3_per_atom": 16.12, "density_g_per_cm3": 5.59, "formation_energy_eV_per_atom": -0.103, "band_gap_eV": 0.0, "magnetic_order": "none"}, "structure": {"cell": {"a": 3.859, "c": 6.495}, "sites": [["La", "2a", 0, 0, 0], ["C", "4e", 0, 0, 0.4011]], "relaxed_in": "LDA", "starting_structure": "a measured one from the Crystallography Open Database", "before_relaxation": {"space_group": "I4/mmm", "cell": {"a": 3.934, "c": 6.572}, "sites": [["La", "2a", 0, 0, 0], ["C", "4e", 0, 0, 0.403]]}}, "measured": ["Measured at an unlisted temperature: a = 3.934 Å and c = 6.572 Å (Atoji et al., Journal of the American Chemical Society 80, 1804, 1958; COD 4124622). The relaxed volume is 4.9% smaller. In the measured cell, the relaxed fractional coordinates put every atom within 0.02 Å of its measured place."], "notes_on_the_results": {"notes": ["Relaxed LaC₂: space group I4/mmm, 3 atoms in the primitive cell, 16.12 Å³ per atom, 5.59 g/cm³", "Neighbours: La has 10 C (2 at 2.61 and 8 at 2.80 Å) and 4 La at 3.86 Å. C has 1 C at 1.28 Å and 5 La (1 at 2.61 and 4 at 2.80 Å).", "Formation energy: −0.103 eV per atom, from double hcp La (space group P6_3/mmc) and graphite (space group P6_3/mmc).", "Magnetism: no moments. No lower state came from starting with parallel spins.", "Band gap (LDA): none, so it is a metal. The density of states at the Fermi level, averaged over about 0.1 eV, is 0.33 per eV per atom."]}, "run_times": {"this_calculation": ["LDA single point, 4 runs (3 atoms): from 2 s (200 k-points, spin-polarised) to 4 s (9×9×9 k-mesh, light settings) on 4 vCPUs, summing to 12 s.", "LDA relaxation, 2 runs (3 atoms, 5 steps): 3 s (800 k-points) and 17 s (4,500 k-points) on 4 vCPUs.", "LDA single point with band energies (3 atoms, 864 k-points, bands at 392 k-points): 4 s on 4 vCPUs (AMD EPYC).", "Together these used 2.4 vCPU-minutes."]}}